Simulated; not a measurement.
{"formula": "RbEuIrH6", "space_group": "F-43m", "property": "magnetic ordering temperature, exchange couplings and magnons", "method": {"name": "r²SCAN+U (U = 5.4 eV on Eu) linear response, with a classical Monte Carlo", "program": "The DFT code and UppASD 6.0.2", "known_error": "It gave 0.5 to 2.9 times the measured one, and came within a quarter for none."}, "notes": ["The spins are turned slightly, with all the electrons free to relax, and the energy is mapped on E = −Σ J e·e over pairs of unit vectors, so a positive J favours parallel spins.", "The magnons are from linear spin-wave theory without anisotropy.", "The Curie–Weiss temperature is much rougher than an ordering temperature, and can have the wrong sign where couplings compete.", "A coupling's neighbours are the number of such pairs that an atom of its first site has, on average.", "With the same couplings, quantum spins S would have mean-field and Curie–Weiss temperatures (S + 1)/S times as large as these classical ones.", "The model leaves out the spins' dipolar energy, which matters where they order at a few kelvin.", "With a U the couplings and magnons may still be too strong. Classical spins order too low, which can hide that in the temperature.", "The values leave out spin–orbit coupling.", "The remaining notes are on the crystal's structure and ground state.", "r²SCAN can make the volume of a compound of divalent Eu 5% too small.", "r²SCAN puts europium's filled 4f states too high, so the real gap may be much wider than r²SCAN's.", "With spin–orbit coupling a gap in r²SCAN is usually too narrow, so it needn't be nearer the real one than the gap without.", "r²SCAN can choose the wrong magnetic order, or give one to a crystal that really has none."], "structure": {"cell": {"a": 7.87}, "sites": [["Rb", "4a", 0, 0, 0], ["Eu", "4b", 0.5, 0.5, 0.5], ["Ir", "4c", 0.25, 0.25, 0.25], ["H", "24g", 0.0368, 0.25, 0.25]], "relaxed_in": "r²SCAN", "starting_structure": "a calculated one, made by putting other elements into a structure from the Materials Project or the Crystallography Open Database and relaxing it with the learned potential PET-OMat"}, "values": {"curie_temperature_K": 2.8, "mean_field_temperature_K": 3.5, "curie_weiss_temperature_K": 3.5, "model_keeps_the_order": true, "magnon_bandwidth_meV": 0.35, "spin_wave_stiffness_meV_Å2": 1.3, "exchange_stiffness_pJ_per_m": 0.03, "mean_spins_with_what_they_induce_μB": {"Eu": 7.0}, "chief_couplings": [{"pair": "Eu–Eu", "distance_Å": 5.56, "neighbours": 12, "J_meV": 0.08}]}, "ground_state": {"method": "r²SCAN", "program": "dft", "energy_above_hull_meV_per_atom": 10, "magnetic_order": "ferromagnetic"}, "notes_on_the_results": {"notes": ["Europium's couplings are weak, so they can be sensitive to the PAW data, to the U, and to the orbitals on which that acts, which here are orthogonalised pseudo-atomic ones.", "In this calculation it is an insulator.", "All of one atom's couplings add up to: Eu +0.92 meV. The model fades them out between 7 and 14 Å, and each sum is of the faded ones, though the chief couplings are given whole.", "In the model this order is stable against every small turn, so no spiral, canting or other order lies lower.", "The response is on a k-mesh of 216 points, with a smearing of 0.05 eV."]}, "run_times": {"this_property": ["r²SCAN+U single point (9 atoms, 5×5×5 k-mesh, spin-polarised, light settings): 6 s on 4 vCPUs (Intel Xeon).", "r²SCAN+U single point with exchange couplings (9 atoms, 6×6×6 k-mesh, spin-polarised): 5.2 min on 4 vCPUs (Intel Xeon).", "UppASD, classical Heisenberg Monte Carlo temperature scan with the model's ground state and spin waves (1 spin and 43 couplings per cell, supercells of some thousands of spins): 87 s on 2 vCPUs (Intel Xeon).", "Together these used 24 vCPU-minutes."]}}